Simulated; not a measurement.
{"formula": "GeS2", "space_group": "Fdd2", "property": "relaxed structure and ground state", "method": {"name": "r²SCANh", "program": "dft", "in_general": "The crystal is relaxed with density functional theory in a plane-wave PAW code, using r²SCANh, a hybrid of r²SCAN with a tenth of exact exchange, with spin. DFT starts from a learned potential's guess (PET-MAD or PET-OMat) where that lies near the starting structure, and from the starting structure too where the guess goes far. A few collinear magnetic orders are tried wherever a moment survives, and the relaxation keeps the starting symmetry unless such an order lowers it. All this is at 0 K, for perfectly ordered crystals, without zero-point energy, spin–orbit coupling, a Hubbard U or long-range dispersion forces. Here r²SCAN relaxes each crystal first and searches its magnetic orders. r²SCANh then relaxes it again on a coarser k-mesh, and its energy is corrected to the usual mesh by the change that r²SCAN shows between the two. That leaves an error of about 2 meV per atom in an insulator, and up to 20 in a metal. Where both functionals give a crystal no moments and a gap of over 0.15 eV, and r²SCAN shows that the coarser mesh displaces its structure, that is corrected in the same way."}, "structure": {"cell": {"a": 11.197, "b": 22.659, "c": 7.876}, "sites": [["Ge", "8a", 0, 0, 0], ["Ge", "16b", 0.1164, 0.1127, 0.2421], ["S", "16b", 0.0441, 0.427, 0.3219], ["S", "16b", 0.0787, 0.3711, 0.7621], ["S", "16b", 0.0879, 0.2731, 0.3989]], "relaxed_in": "r²SCANh", "starting_structure": "a calculated one from the Materials Project", "before_relaxation": {"space_group": "Fdd2", "cell": {"a": 11.668, "b": 22.674, "c": 7.262}, "sites": [["Ge", "8a", 0, 0, 0], ["Ge", "16b", 0.1211, 0.1128, 0.2565], ["S", "16b", 0.0483, 0.4265, 0.3112], ["S", "16b", 0.0655, 0.3714, 0.795], ["S", "16b", 0.0912, 0.2724, 0.4061]]}}, "values": {"volume_Å3_per_atom": 27.76, "density_g_per_cm3": 2.73, "formation_energy_eV_per_atom": -0.415, "band_gap_eV": 3.54, "least_direct_gap_eV": 3.6, "magnetic_order": "none"}, "notes_on_the_results": {"notes": ["Relaxed GeS₂: space group Fdd2, 18 atoms in the primitive cell, 27.76 Å³ per atom, 2.73 g/cm³", "Neighbours: Ge1 has 4 S at 2.22 Å [GeS₄ tetrahedron, angles 102 to 116°]. Ge2 has 4 S at 2.22 Å [GeS₄ tetrahedron, angles 101 to 114°]. S1 has 2 Ge at 2.22 Å (102° apart). S2 has 2 Ge at 2.22 Å (103° apart). S3 has 2 Ge at 2.22 Å (102° apart). The shortest Ge–Ge distance is 3.44 Å.", "Formation energy: −0.415 eV per atom, from Ge (space group Fd-3m) and orthorhombic S₈ (space group Fddd).", "Magnetism: no moments.", "r²SCAN had relaxed the crystal to 26.84 Å³ per atom.", "Band gap (r²SCANh): 3.54 eV, indirect, from a point near k = (0.52, 0, 0.41) to Γ. The least direct gap is 3.60 eV, at a point near k = (0.42, 0.98, 0.44). On this structure r²SCAN's gap is 2.86 eV, and its least direct gap is 2.92 eV. Here k is in the reciprocal axes of the conventional cell."]}, "run_times": {"this_calculation": ["The learned potential PET-MAD, first guess at the structure, which DFT may not use (18 atoms): 12 s on 4 vCPUs (AMD EPYC).", "r²SCAN single point, 4 runs (18 atoms): from 9 s (15 k-points) to 32 s (20 k-points, spin-polarised) on 4 vCPUs (AMD EPYC), summing to 87 s.", "r²SCAN relaxation (18 atoms, 20 k-points, 7 steps): 23 s on 4 vCPUs (AMD EPYC 9R45).", "r²SCANh relaxation, 2 runs (18 atoms, 15 k-points): 20 s (2 steps) and 1.9 min (10 steps) on 16 vCPUs (AMD EPYC).", "r²SCAN single point with band energies, 3 runs (18 atoms, 25 k-points): from 10 s (bands at 54 k-points) to 22 s (bands at 59 k-points) on 16 vCPUs, summing to 43 s.", "r²SCANh single point with band energies (18 atoms, 25 k-points, bands at 5 k-points): 49 s on 16 vCPUs (AMD EPYC).", "Together these used 68 vCPU-minutes."]}}